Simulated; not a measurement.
{"formula": "NaRhF5", "space_group": "C2/c", "property": "altermagnetism and spin splitting", "method": {"name": "r²SCAN", "program": "dft", "known_error": "Its classing of a given order agreed with a second analysis for all 137 antiferromagnets in our tests, and r²SCAN overstated the largest splitting by 40% in the one metal that we set against photoemission (Yang et al., arXiv:2405.12575)."}, "notes": ["These values belong to the calculated collinear order, which may well not be the real one, and another order would have others.", "The remaining notes are on the crystal's structure and ground state.", "r²SCAN can choose the wrong magnetic order, or give one to a crystal that really has none."], "caution": "Some of these results are doubtful; see the notes after them.", "values": {"is_altermagnet": true, "largest_spin_moment_within_a_sphere_μB": 0.56, "wave_type": "d", "mean_splitting_in_the_top_1_eV_of_filled_states_eV": 0.019, "mean_splitting_in_the_bottom_1_eV_of_empty_states_eV": 0.024, "largest_splitting_in_those_filled_states_eV": 0.102, "is_clearly_below_other_sorts_of_order": false, "best_other_order_less_best_altermagnet_meV_per_magnetic_atom": -0.2}, "structure": {"cell": {"a": 9.037, "b": 6.56, "c": 7.502, "beta": 114.86}, "sites": [["Na", "4e", 0, 0.464, 0.25], ["Rh", "4a", 0, 0, 0], ["F", "4e", 0, 0.0956, 0.25], ["F", "8f", 0.0219, 0.2832, 0.9667], ["F", "8f", 0.2279, 0.0297, 0.6234]], "relaxed_in": "r²SCAN", "starting_structure": "a calculated one from the Alexandria database"}, "ground_state": {"method": "r²SCAN", "program": "dft", "energy_above_hull_meV_per_atom": 1, "magnetic_order": "antiferromagnetic"}, "notes_on_the_results": {"notes": ["In the calculated order, spins are opposed in all of the Rh–Rh pairs at 3.75 Å. The real crystal's pattern can be another.", "It is an altermagnet, of d-wave type. No translation or inversion takes one spin's atoms to the other's, but a twofold rotation does. So the two spins' bands are split, with a sign that changes across two surfaces through Γ. Of the orders that were searched, the best that isn't an altermagnet lies within 1 meV per Rh of it, which is too close to rank. That compares the best order of each sort on the structure and k-points of the search's rougher runs, and so leaves out what each gains by relaxing. The two oppose about the same shares of the near pairs of spins, so a list of orders by those shares may show them as one. An order that alternates from cell to cell is no altermagnet. For each of the 5 distinct ways to double the cell, the one that is most like this order was also run, with no atom moved from this order's own relaxed structure. The lowest of those, which alternates across the (100) planes, lies within 1 meV per Rh of it, which is too close to rank. The energy that is given for the best other order counts the lowest of the doubled cells too.", "The splittings leave out spin–orbit coupling, and are between each band and the same band of the other spin at its k-point. A mean splitting is over a mesh of 1,009 k-points that is skewed to keep off the planes where symmetry allows no splitting. The largest splitting found in the top 1 eV of the filled states is 0.10 eV, between −0.90 and −0.79 eV from the valence top, at a point near k = (0.44, 0.44, 0.19). Bands are paired in order of energy, which understates a splitting where they cross. Here k is in the reciprocal axes of the conventional cell.", "The remaining notes are on the crystal's structure and ground state.", "Without a U, the gap in r²SCAN of a compound with moments on an open d shell can be several times too narrow.", "The ground state leaves out spin–orbit coupling, which is strong on Rh, and can change or remove the moments, and with them the order and any gap."]}, "run_times": {"this_property": ["r²SCAN single point with band energies (14 atoms, 192 k-points, bands at 504 k-points, spin-polarised): 47 s on 16 vCPUs (Intel Xeon).", "r²SCAN single point, 6 runs (spin-polarised): from 18 s (14 atoms, 128 k-points) to 39 s (28 atoms, 64 k-points) on 16 vCPUs (Intel Xeon), summing to 3.0 min.", "Together these used 61 vCPU-minutes."]}}